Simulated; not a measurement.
{"formula": "MgAl2O4", "space_group": "Fd-3m", "property": "a dopant's or impurity's charge states, levels and formation energy", "of": {"defect": "B on Mg's site"}, "series": ["Guests on Mg's site in MgAl2O4 (Fd-3m)", "B on Mg's site in different crystals"], "results": {"r²SCAN": {"method": {"name": "r²SCAN supercell at one k-point, searched from several starting structures in PBEsol, corrected for its size, and set against HSE06's band edges, with the energies of the states that are stable or nearly so from a larger supercell of 182 atoms", "program": "VASP 6.6.1 for the supercells and the alignment of the band edges, and our DFT code for the host's permittivities, gap in HSE06 and competing phases, with our own scripts for the search, the relaxations and the size correction", "known_error": "As it's run here, 16 levels of single donors were 0.12 eV from measured ones on average, or 39% of their mean depth. It gave no value for 4 more, which may be the harder ones. The tests of the method as it's run here weren't blind: the calculation, and our rules for which values count, were refined after results on those cases had been seen, though nothing was fitted to them. With earlier builds and no larger supercell, a blind test missed our pass mark on 20 donors, whose depths were 0.15 eV from measured ones on average (75% of the mean depth). Formation energies were checked only for 8 interstitial 3d metals in Si, and were 0.43 eV (16%) from measured ones on average, and mostly too low.", "formation_energies": "They are VASP's, all lowered by 0.15 eV, which is our DFT code's difference from it on single points at a charge of +1, each with its own elements. That is because VASP's PAW files here are lighter."}, "values": {"host_band_gap_in_HSE06_eV": 7.18, "stable_charges": [1, 0], "further_charges_may_be_stable": true, "transition_levels": [{"charges": "+1/0", "above_valence_band_eV": null, "below_conduction_band_eV": null}], "formation_energy_with_fermi_level_at_valence_band_top_eV": {"+1": -2.58, "0": null, "-1": 11.01}, "formation_energy_with_fermi_level_in_mid_gap_eV": 1.01, "growth_for_these_energies": {"favours_the_defect": "most", "chemical_potentials_from_elements_at_0_K_eV": {"B": -0.15, "Mg": -1.9}, "in_equilibrium_with": ["solid B₆O from the Materials Project", "solid MgAlBO₄ from the Materials Project", "solid Al₂O₃ from the Materials Project"]}, "unpaired_electrons": {"+1": 0, "0": 1}}, "bader_charges": {"method": "Bader's partition of r²SCAN's density in our DFT code, on VASP's structures and spins, in units of e. They are usually much smaller than formal charges.", "by_the_cell's_charge": {"+1": {"guest": 2.4, "atom_that_it_replaces": 1.75, "nearest_neighbours": [{"element": "O", "count": 3, "mean_charge": -1.7, "in_the_perfect_crystal": -1.73}]}}}, "second_code": {"method": "Our DFT code repeated the stable states in r²SCAN as single points on VASP's structures and spins, with its own PAW files and its own energies of the elements. It then searched each for a lower electronic state, with the spin free and the atoms held. The structures, the band edges, any change in a larger supercell and any hydrogen-like estimate are taken from the first calculation, so those aren't checked. For a localised carrier only the closed shell at its structure was repeated, since its energy is taken from that.", "formation_energy_from_the_elements_in_mid_gap": {"VASP_eV": 2.91, "dft_eV": 2.76, "difference_as_percent": -5.1}, "search_by_charge": {"+1": "It found no state more than 0.05 eV lower."}}}, "HSE06": {"method": {"name": "HSE06 supercell at one k-point, with the atoms relaxed from where r²SCAN left them after a search in PBEsol, and corrected for its size, with r²SCAN's changes of energy in a larger supercell of 182 atoms", "program": "Our DFT code, after the semilocal runs in VASP 6.6.1, with our own scripts for the search, the relaxations and the size correction", "known_error": "As it's run here, 19 levels of single donors were 0.10 eV from measured ones on average, or 32% of their mean depth. It gave no value for 1 more, which may be the harder ones. The tests of the method as it's run here weren't blind: the calculation, and our rules for which values count, were refined after results on those cases had been seen, though nothing was fitted to them. With an earlier build of VASP, no larger supercell and the atoms held, a blind test missed our pass mark on 20 donors, whose depths were 0.13 eV from measured ones on average (59% of the mean depth)."}, "values": {"host_band_gap_eV": 7.18, "stable_charges": [1, 0, -1], "further_charges_may_be_stable": true, "transition_levels": [{"charges": "+1/0", "above_valence_band_eV": 6.76, "below_conduction_band_eV": 0.42}, {"charges": "0/-1", "above_valence_band_eV": 6.79, "below_conduction_band_eV": 0.39}], "capture_of_a_carrier": {"charge_before": 0, "captures": "hole", "zero_phonon_line_eV": 6.76, "relaxation_energy_eV": 2.65, "mean_phonon_energy_meV": 90, "huang_rhys_factor": 29.5, "classical_barrier_to_nonradiative_capture_eV": 1.6, "emission_peak_if_radiative_eV": 4.12, "emission_width_at_300_K_eV": 1.18}}}, "DD-RSH-CAM": {"method": {"name": "DD-RSH-CAM supercell at one k-point, with the atoms relaxed from where r²SCAN left them after a search in PBEsol, and corrected for its size, with r²SCAN's changes of energy in a larger supercell of 182 atoms", "program": "Our DFT code, after the semilocal runs in VASP 6.6.1, with our own scripts for the search, the relaxations and the size correction", "known_error": "As it's run here, 20 levels of single donors were 0.15 eV from measured ones on average, or 50% of their mean depth, and mostly too deep. The tests of the method as it's run here weren't blind: the calculation, and our rules for which values count, were refined after results on those cases had been seen, though nothing was fitted to them. With an earlier build of VASP, no larger supercell and the atoms held, a blind test missed our pass mark on 17 donors, whose depths were 0.19 eV from measured ones on average (79% of the mean depth)."}, "values": {"host_band_gap_eV": 9.23, "stable_charges": [1, -1], "further_charges_may_be_stable": true, "transition_levels": [{"charges": "+1/-1", "above_valence_band_eV": 8.28, "below_conduction_band_eV": 0.95}]}}}, "agreement": "The functionals r²SCAN, HSE06 and DD-RSH-CAM agree that this defect can turn positive (a donor level), but not on whether it can also turn negative (an acceptor level): in r²SCAN it is stable at a charge of +1 and 0; in HSE06 at +1, 0 and −1; in DD-RSH-CAM at +1 and −1. A level counts here however deep it is, and needn't dope the crystal. Further charges may be stable in each. No level has a value in two of them. Levels that aren't settled in r²SCAN are left out of this comparison, and may differ more. These results aren't independent: the hybrids start from r²SCAN's structures and spins, or from each other's, and try no other charge, and r²SCAN takes HSE06's band edges.", "formation_energy_from_the_elements_in_mid_gap": {"about": "The guest comes from its element at 0 K, and any atom that it replaces returns to its own, so no compound limits their chemical potentials. The Fermi level is in the middle of HSE06's gap, and each method has its own lowest charge there. The elements have r²SCAN's structures and magnetic orders in each method, but for weak moments and moves worth under 0.05 eV, and any change that r²SCAN found in a larger supercell is added in each. Unless it's noted otherwise, the r²SCAN and rev-vdW-DF2 values are VASP's, shifted by our DFT code's difference from it on single points in r²SCAN. The HSE06 value comes from the same code and supercells as its levels, with no dispersion forces. The rev-vdW-DF2 value comes from single points in VASP on r²SCAN's structures and spins, at each charge within 0.5 eV of the lowest in r²SCAN. HSE06's and rev-vdW-DF2's formation energies haven't been checked against measurements.", "r²SCAN": {"program": "VASP, shifted towards our DFT code", "charge": 1, "energy_eV": 2.76}, "HSE06": {"program": "our DFT code", "charge": 1, "energy_eV": 2.59, "by_charge_with_fermi_level_at_valence_band_top_eV": {"+1": -1.0, "0": 5.76, "−1": 12.56}}, "rev-vdW-DF2": {"program": "VASP, shifted towards our DFT code", "charge": 1, "energy_eV": 2.47}, "agreement": {"on_the_sign": "they agree", "spread_eV": 0.29, "spread_as_percent_of_the_mean_size": 11}}, "explaining_quantities": {"about": "These are for the first supercell, and the charges that came out stable, except those whose energy is only an estimate. Each functional relaxes from the last one's structure, and stops once it's predicted to gain under 8 meV more (16 in r²SCAN, after its first step), so distances may be a few hundredths of an Å off its own minimum, or still the last one's. One k-point can split bonds that should be equal, by as much as 6% for a soft centre in a narrow gap, and so a splitting of that size doesn't show a real distortion. A guest's move off its site may be false too. Orbitals are Kohn–Sham ones at the supercell's one k-point, which misses the band edges, and count from that functional's own valence-band top with no correction for the cell's charge, so they aren't transition levels. The nearest atoms needn't all be bonded.", "host_band_edges_on_r²SCAN's_structure_with_the_mean_potentials_aligned": {"r²SCAN": {"valence_band_top_eV": 0.0, "conduction_band_bottom_eV": 6.2}, "HSE06": {"valence_band_top_eV": -0.86, "conduction_band_bottom_eV": 6.32}}, "host_static_permittivity_in_r²SCAN_principal_values": [8.0, 8.0, 8.0], "r²SCAN": {"moments_and_shares": "within VASP's atomic spheres", "nearest_atoms_of_the_replaced_atom_Å": {"O": [1.94, 1.94, 1.94, 1.94]}, "by_charge": {"+1": {"nearest_atoms_Å": {"O": [1.45, 1.45, 1.45, 2.39]}, "guest_off_its_site_Å": 0.47, "largest_move_of_a_host_atom_Å": 0.42, "the_cell's_moment_μB": 0, "highest_filled_orbital": {"eV": 0.29, "percent_on_the_guest": 0}, "lowest_empty_orbital": {"eV": 6.85, "percent_on_the_guest": 2}}, "0": {"is_settled": false, "nearest_atoms_Å": {"O": [1.54, 1.54, 1.55], "Mg": [2.5]}, "guest_off_its_site_Å": 0.92, "largest_move_of_a_host_atom_Å": 0.33, "percent_of_the_trapped_carrier_on_the_guest": 48}}}, "HSE06": {"moments_and_shares": "Hirshfeld's and Voronoi's, in our DFT code", "nearest_atoms_of_the_replaced_atom_Å": {"O": [1.94, 1.94, 1.94, 1.94]}, "by_charge": {"+1": {"nearest_atoms_Å": {"O": [1.41, 1.42, 1.42, 2.57]}, "guest_off_its_site_Å": 0.6, "largest_move_of_a_host_atom_Å": 0.45, "the_cell's_moment_μB": 0, "highest_filled_orbital": {"eV": 0.41, "percent_on_the_guest": 1}, "lowest_empty_orbital": {"eV": 7.85, "percent_on_the_guest": 1}}, "0": {"nearest_atoms_Å": {"O": [1.53, 1.54, 1.54], "Mg": [2.51]}, "guest_off_its_site_Å": 0.92, "largest_move_of_a_host_atom_Å": 0.33, "the_cell's_moment_μB": 1, "moment_on_the_guest_μB": 0.45, "highest_filled_orbital": {"eV": 5.02, "percent_on_the_guest": 48}, "lowest_empty_orbital": {"eV": 7.85, "percent_on_the_guest": 5}}, "-1": {"nearest_atoms_Å": {"O": [1.5, 1.52, 2.36], "Mg": [2.27]}, "guest_off_its_site_Å": 1.14, "largest_move_of_a_host_atom_Å": 0.29, "the_cell's_moment_μB": 0, "highest_filled_orbital": {"eV": 4.86, "percent_on_the_guest": 50}, "lowest_empty_orbital": {"eV": 8.06, "percent_on_the_guest": 1}}}}, "DD-RSH-CAM": {"moments_and_shares": "Hirshfeld's and Voronoi's, in our DFT code", "nearest_atoms_of_the_replaced_atom_Å": {"O": [1.95, 1.95, 1.95, 1.95]}, "by_charge": {"+1": {"nearest_atoms_Å": {"O": [1.4, 1.41, 1.41, 2.71]}, "guest_off_its_site_Å": 0.69, "largest_move_of_a_host_atom_Å": 0.49, "the_cell's_moment_μB": 0, "highest_filled_orbital": {"eV": 0.47, "percent_on_the_guest": 1}, "lowest_empty_orbital": {"eV": 9.96, "percent_on_the_guest": 1}}, "-1": {"nearest_atoms_Å": {"O": [1.47, 1.49, 2.45], "Mg": [2.27]}, "guest_off_its_site_Å": 1.16, "largest_move_of_a_host_atom_Å": 0.33, "the_cell's_moment_μB": 0, "highest_filled_orbital": {"eV": 5.42, "percent_on_the_guest": 52}, "lowest_empty_orbital": {"eV": 10.18, "percent_on_the_guest": 1}}}}}, "structure": {"host": {"relaxed_in": "r²SCAN", "relaxed_by": "our DFT code", "origin_choice": 2, "cell": {"a": 8.085}, "sites": [["Mg", "8a", 0.125, 0.125, 0.125], ["Al", "16d", 0.5, 0.5, 0.5], ["O", "32e", 0.2636, 0.2636, 0.2636]], "starting_structure": "a measured one from the Crystallography Open Database"}, "defect_in_r²SCAN": {"supercell_vectors_Å": [[-8.085, -4.042, 4.042], [-4.042, 4.042, 8.085], [-4.042, 8.085, -4.042]], "the_16_nearest_atoms_from_the_guest_by_charge_Å": {"+1": [["O", -0.71, 1.04, -0.71], ["O", 1.06, -0.7, -0.7], ["O", -0.69, -0.7, 1.07], ["O", 1.37, 1.4, 1.37], ["O", -0.63, -2.9, -0.63], ["O", -2.91, -0.66, -0.65], ["O", -0.65, -0.66, -2.91], ["Mg", -1.76, -1.77, -1.76], ["Al", -0.72, 1.23, -2.78], ["Al", -2.78, 1.23, -0.72], ["Al", 1.25, -2.78, -0.71], ["Al", -0.71, -2.78, 1.25], ["Al", -2.8, -0.72, 1.23], ["Al", 1.23, -0.72, -2.8], ["O", -2.88, 1.16, 1.15], ["O", 1.15, 1.16, -2.88]], "0, not settled": [["O", -0.5, 1.37, -0.5], ["O", -0.49, -0.49, 1.38], ["O", 1.38, -0.49, -0.49], ["Mg", -1.43, -1.45, -1.44], ["O", -0.36, -2.7, -0.36], ["O", -2.72, -0.4, -0.39], ["O", -0.39, -0.4, -2.72], ["O", 1.68, 1.72, 1.68], ["Al", -2.52, 1.48, -0.47], ["Al", -0.46, -2.51, 1.5], ["Al", -0.47, 1.48, -2.52], ["Al", 1.51, -2.51, -0.46], ["Al", 1.49, -0.47, -2.54], ["Al", -2.54, -0.47, 1.48], ["O", -2.64, 1.41, 1.41], ["O", 1.41, 1.41, -2.64]]}}}, "notes": {"on all the methods": ["Charges from +1 to −1 were calculated, in a supercell of 84 atoms whose images lie 9.9 Å apart. There, at one mean-value k-point, away from Γ, VASP relaxed 55 defect structures with PBEsol, and then, with r²SCAN, the best at each charge that the defect held. A relaxation stops, often at its first step in the second functional, once it is predicted to gain under 4 meV more in the first or 8 meV in the second (16 after its first step), and that gain is counted. One that runs out of steps may have up to 50 meV left. The size correction (after Kumagai and Oba) uses a static permittivity of 8.0. Of the structures in PBEsol, 36 began from random distortions, at charges of +1, 0 and −1, and six of these came to no usable end. Where PBEsol left other forms near the best there, the lowest few were relaxed in r²SCAN too. Last, four in PBEsol began from the best structure of a nearby charge. That stage, with its finds carried to nearby charges, lowered the first supercell's own state by 0.10 eV at +1 and 0.25 eV at −1.", "Only the nearest neighbours are listed, so longer bonds may be left out.", "Every value leaves out spin–orbit coupling, which in r²SCAN hardly changes the host's gap.", "The host was relaxed with its symmetry kept. On a coarser k-mesh that both codes took, VASP's gap with the supercell's PAW files differs from our DFT code's in HSE06 by −0.018 eV (−0.3%), and in DD-RSH-CAM by −0.079 eV (−0.9%). The conduction-band bottom is set by our DFT code's gap, so depths below it from VASP's cells would change by as much against VASP's own.", "DD-RSH-CAM's share of exact exchange comes from the electronic permittivity in r²SCAN, and wasn't made self-consistent. Fitted to the screening in the random-phase approximation on r²SCAN's bands, its inverse range is 1.50 Å⁻¹.", "The search can still miss a lower structure. In 91 settled defects of a random sample, twelve further random starting structures at each charge that they held lowered the least energy at some Fermi level by over 0.1 eV in 11, in r²SCAN's first supercell. The median of those falls was 0.4 eV (17% of the gap), and the largest 1.9 eV. Counting unstable charges too, 27 of 424 states fell by over 0.1 eV. This record's values include no such further random structures.", "At a charge of +1 and −1, the stage with random starts replaced the search's earlier state, for a gain of under 0.5 eV. That earlier state didn't go on to any larger supercell or hybrid, where it could be the lower. ", "To scale any error here, 0.1 eV is 1.4% of this crystal's gap in HSE06. The tests and other runs of ours that the methods' notes cite mostly used earlier builds of the programs."], "on r²SCAN": ["Aligned by the mean electrostatic potential, HSE06's valence-band top lies 0.86 eV below r²SCAN's, and its conduction-band bottom 0.11 eV above r²SCAN's, whose gap is 6.20 eV with the supercell's settings. Unless it is said below, a deep level stays put while those edges move, so its depth changes by that edge's shift.", "With r²SCAN, VASP also relaxed the states that are stable or nearly so in a larger supercell, of 182 atoms whose images lie 12.8 Å apart, and corrected them likewise. That changed their energies by 0.00 eV at +1 and −0.03 eV at 0 with the electron trapped. The results include those changes, while the structures and the relaxation that follows a capture are the first cell's. Any other charge takes the change of the nearest one that was repeated without a trapped carrier. Counting from the valence-band top, the first cell alone gave (+1/0) at 5.89 eV. Not all of that is settled.", "It isn't known whether the defect can turn negative.", "At a charge of +1, it has 3 O at 1.45 Å, where Mg had 4 O at 1.94 Å (of which 1 O is now 2.39 Å away), and lies 0.5 Å off the site. At a charge of 0 the defect has the localised electron. 48% of its orbital is on one B, with 28% in all on three O nearby. The B's 3 bonds to O, of 1.45 Å, lengthen by 0.09 Å. The B moves 0.42 Å relative to those neighbours.", "At a charge of −1 it or the atoms near it can rearrange, but the best such structure that was found misses being stable by 0.54 eV where it comes nearest: it has 2 O at 1.52 Å, where Mg had 4 O at 1.94 Å (of which 2 O are now 2.34 to 3.11 Å away), and lies 1.1 Å off the site.", "The following capture's numbers are only for information, and aren't settled, since the energy of one of its two charges isn't. At a charge of 0 the defect can capture a hole from the valence-band top, which frees 5.86 eV. The atoms then move, by 2.1 amu^½ Å in mass-weighted distance, and give 2.67 eV to phonons, so the emission peaks at 3.19 eV. Of that relaxation, 0.47 eV is the correction for the cell's size, mostly for the ions' polarisation beyond it. The motion and its forces are only those within the cell. By the forces that set off that motion, the phonons' mean energy is 88 meV, and so the Huang–Rhys factor is 30. That makes the band 1.14 eV wide at half its height in the cold, and 1.18 eV at 300 K. The two states' parabolas cross 0.95 eV up, which is the classical barrier to capture without light. Any error in HSE06's gap passes into these energies.", "At a charge of 0 the electron is loosely trapped. In our tests such ones came out up to 1.1 eV deeper than in HSE06, so that charge's energy and levels aren't settled.", "These numbers aren't settled, and are only for information. With the Fermi level at the valence-band top, the formation energy came out at 3.28 eV at a charge of 0. A localised carrier's energy is from an orbital of the distorted cell without it, and moves with its band edge from r²SCAN to HSE06. Counted from the valence-band top, the runs put the level (+1/0) at 5.86 eV.", "O₂ is taken as no richer than at 1000 K and 1 bar, and all else is at 0 K. With the Fermi level less than 2.58 eV above the valence-band top its energy is below zero, so it would form until it had pushed the Fermi level back.", "HSE06 often makes so wide a gap too narrow, by a few tenths of an eV or, in the widest, by over 2 eV, so levels may lie further from one edge or both than is given, and one just inside the true gap may be missed. The edges' error also passes into the formation energies of charged states, and of those with a shallow or localised carrier.", "The chemical potentials rest on energies at 0 K in r²SCAN, by our DFT code, of the elements, the host and any competing phases, each relaxed within its symmetry and searched for lower magnetic states in small cells. Those phases were picked from lists of known and predicted crystals by earlier calculations and learned potentials' estimates, so one may have been missed. Unmeasured cells that seem to be only the host with a little of the guest weren't counted."], "on HSE06": ["Our DFT code then relaxed the perfect cell and four of the defect's structures in HSE06, on the same lattice. The perfect cell's atoms hardly moved. The valence-band top and the gap of 7.18 eV are HSE06's by our DFT code for the crystal's own cell, whose atoms were relaxed likewise, but on a k-mesh and with its symmetry kept. That hardly changed the gap.", "At each structure's end our DFT code searched for a lower electronic state, with the net spin free. The atoms were held in that search, so it can miss a state that is lower only once they have moved. For the states that count it found none more than 0.03 eV lower.", "With r²SCAN, VASP also relaxed the states that are stable or nearly so in a larger supercell, of 182 atoms whose images lie 12.8 Å apart, and corrected them likewise. That changed their energies by 0.00 eV at +1 and −0.03 eV at 0. HSE06 wasn't run in that cell, and its energies at those charges are given the same changes. Any other charge takes the change of the nearest one that was repeated without a trapped carrier. Where its own electron is spread and not trapped, that state takes the change of the one without it.", "As the Fermi level rises through the gap, the defect's charge goes from +1 to 0, then −1. (+1/0) lies 6.76 eV above the valence-band top and 0.42 eV below the conduction-band bottom. (0/−1) lies 6.79 eV above the valence-band top and 0.39 eV below the conduction-band bottom.", "Counting from the valence-band top, the study from r²SCAN's energies, in the same gap, has (+1/0) at 5.86 eV. That study's energy at a charge of 0 isn't plain r²SCAN's, whose self-interaction tends to spread a carrier. The trapped electron's energy is taken from its orbital, as calculated in the same structure without that carrier. Not all of that study's levels are settled.", "At a charge of +1, it has 3 O at 1.42 Å, where Mg had 4 O at 1.94 Å (of which 1 O is now 2.57 Å away), and lies 0.6 Å off the site. At a charge of 0, with one unpaired electron and 45% of the atoms' spin on one B, it has 3 O at 1.54 Å, where Mg had 4 O at 1.94 Å (of which 1 O is now 2.94 Å away), and lies 0.9 Å off the site. At a charge of −1, it has 2 O at 1.51 Å, where Mg had 4 O at 1.94 Å (of which 2 O are now 2.36 to 3.11 Å away), and lies 1.1 Å off the site.", "The defect's own relaxation in HSE06 gained 0.06 eV at +1, 0.01 eV at 0 and 0.01 eV at −1. With self-interaction taken out, the study in r²SCAN traps an electron 1.32 eV from the conduction-band bottom, at a charge of 0. Methods can differ by half an eV or more on such a carrier, even on one structure.", "At a charge of 0 the defect can capture a hole from the valence-band top, which frees 6.76 eV. The atoms then move, by 1.8 amu^½ Å in mass-weighted distance, and give 2.65 eV to phonons, so the emission peaks at 4.12 eV. Of that relaxation, 0.48 eV is the correction for the cell's size, mostly for the ions' polarisation beyond it. The motion and its forces are only those within the cell. By the forces that set off that motion, the phonons' mean energy is 90 meV, and so the Huang–Rhys factor is 29. That makes the band 1.15 eV wide at half its height in the cold, and 1.18 eV at 300 K. The two states' parabolas cross 1.6 eV up, which is the classical barrier to capture without light. Any error in HSE06's gap passes into these energies. Stiff modes rule the phonons' mean energy, so the Huang–Rhys factor is a lower bound. This hybrid's light, as it's calculated here, wasn't checked against measurement.", "No starting structure put a second electron into the first one's distortion, so a state with two may lie lower than any here, which would deepen its level or add one.", "The charge 0 is stable by only 0.02 eV, which is within this method's error, so it may not be stable at all. HSE06 often makes so wide a gap too narrow, by a few tenths of an eV or, in the widest, by over 2 eV, so levels may lie further from one edge or both than is given, and one just inside the true gap may be missed."], "on DD-RSH-CAM": ["Our DFT code then relaxed the perfect cell and four of the defect's structures in DD-RSH-CAM, on the same lattice. The perfect cell's atoms moved by up to 0.01 Å, which gained 0.05 eV, and the defect's structures were given the same moves beforehand. The valence-band top and the gap of 9.24 eV are DD-RSH-CAM's by our DFT code for the crystal's own cell, whose atoms were relaxed likewise, but on a k-mesh and with its symmetry kept. That narrowed the gap by 0.02 eV. DD-RSH-CAM's share of exact exchange falls from 100% at short range to 34% at long range, which is the inverse of the crystal's electronic permittivity, and is half way between at 0.3 Å.", "At each structure's end our DFT code searched for a lower electronic state, with the net spin free. The atoms were held in that search, so it can miss a state that is lower only once they have moved. For the states that count it found none more than 0.03 eV lower.", "With r²SCAN, VASP also relaxed the states that are stable or nearly so in a larger supercell, of 182 atoms whose images lie 12.8 Å apart, and corrected them likewise. That changed their energies by 0.00 eV at +1 and −0.03 eV at 0. DD-RSH-CAM wasn't run in that cell, and its energies at those charges are given the same changes. Any other charge takes the change of the nearest one that was repeated without a trapped carrier. Where its own electron is spread and not trapped, that state takes the change of the one without it.", "As the Fermi level rises through the gap, the defect's charge goes from +1 to −1. (+1/−1) lies 8.28 eV above the valence-band top and 0.95 eV below the conduction-band bottom. It takes more than one electron at once (negative U), and there the charge 0 lies 0.11 eV higher.", "Counting from the valence-band top, the study from r²SCAN's energies, in HSE06's gap of 7.2 eV, has (+1/0) at 5.86 eV. That puts (+1/0) 1.32 eV below HSE06's conduction-band bottom. That study's energy at a charge of 0 isn't plain r²SCAN's, whose self-interaction tends to spread a carrier. The trapped electron's energy is taken from its orbital, as calculated in the same structure without that carrier. Not all of that study's levels are settled.", "At a charge of +1, it has 3 O at 1.40 Å, where Mg had 4 O at 1.95 Å (of which 1 O is now 2.71 Å away), and lies 0.7 Å off the site. At a charge of −1, it has 2 O at 1.48 Å, where Mg had 4 O at 1.95 Å (of which 2 O are now 2.50 to 3.16 Å away), and lies 1.2 Å off the site.", "The defect's own relaxation in DD-RSH-CAM gained 0.22 eV at +1, 0.05 eV at 0 and 0.09 eV at −1. With self-interaction taken out, the study in r²SCAN traps an electron 1.32 eV from the conduction-band bottom, at a charge of 0. Methods can differ by half an eV or more on such a carrier, even on one structure.", "The following capture's numbers are only for information, and aren't settled, since one of its two states isn't counted as stable. At a charge of −1 the defect can capture a hole from the valence-band top, which frees 8.18 eV. The atoms then move, by 4.0 amu^½ Å in mass-weighted distance, and give 2.15 eV to phonons, so the emission peaks at 6.02 eV. Of that relaxation, 0.44 eV is the correction for the cell's size, mostly for the ions' polarisation beyond it. The motion and its forces are only those within the cell. By the forces that set off that motion, the phonons' mean energy is 95 meV, and so the Huang–Rhys factor is 23. That makes the band 1.07 eV wide at half its height in the cold, and 1.09 eV at 300 K. The two states' parabolas cross 4.2 eV up, which is the classical barrier to capture without light. Any error in DD-RSH-CAM's gap passes into these energies. This capture is at the level (0/−1), 8.18 eV above the valence-band top and 1.06 eV below the conduction-band bottom. That isn't among the levels above, since the state at a charge of 0 misses being stable by 0.11 eV where it comes nearest. In that state, with one unpaired electron and 44% of the atoms' spin on one B, it has 3 O at 1.52 Å, where Mg had 4 O at 1.95 Å (of which 1 O is now 3.04 Å away), and lies 1.0 Å off the site.", "No starting structure put a second electron into the first one's distortion, so a state with two may lie lower than any here, which would deepen its level or add one.", "In our tests on oxides of Zn, Cd or main-group metals, DD-RSH-CAM's gap was usually wider than the measured one, in nine of them by 0.7 eV on average. So this gap may be too wide, and levels may lie nearer one edge or both than is given."]}, "run_times": ["HSE06 single point, with a search for lower states, in our DFT code, 2 runs (84 atoms): 163 to 213 s each on 8 vCPUs (AMD EPYC, Intel Xeon).", "HSE06 relaxation, with a search for lower states, in our DFT code, 5 runs (84 atoms): 75 to 1,076 s each on 8 vCPUs (AMD EPYC, Intel Xeon).", "HSE06 band edges of the host in our DFT code (14 atoms): 12 s on 16 vCPUs (AMD EPYC).", "HSE06 relaxation of the host's own cell in our DFT code (14 atoms): 20 s on 8 vCPUs (AMD EPYC).", "HSE06 band edges of the host in our DFT code (14 atoms): 80 s on 8 vCPUs (Intel Xeon).", "DD-RSH-CAM single point, with a search for lower states, in our DFT code, 2 runs (84 atoms): 335 to 473 s each on 8 vCPUs (AMD EPYC).", "DD-RSH-CAM relaxation, with a search for lower states, in our DFT code, 5 runs (84 atoms): 305 to 1,891 s each on 8 vCPUs (AMD EPYC, Intel Xeon).", "DD-RSH-CAM band edges of the host in our DFT code (14 atoms): 18 s on 16 vCPUs (AMD EPYC).", "DD-RSH-CAM relaxation of the host's own cell in our DFT code (14 atoms): 108 s on 8 vCPUs (Intel Xeon).", "DD-RSH-CAM band edges of the host in our DFT code (14 atoms): 52 s on 8 vCPUs (AMD EPYC).", "HSE06 single point of a reference in our DFT code, 2 runs (2 to 12 atoms): 20 to 24 s each on 8 vCPUs (AMD EPYC).", "r²SCAN single point, with a search for lower states, in our DFT code, 3 runs (84 atoms): 34 to 61 s each on 8 vCPUs (AMD EPYC, Intel Xeon).", "r²SCAN single point of a reference in our DFT code, 2 runs (2 to 12 atoms): 4 s each on 8 vCPUs (AMD EPYC)."]}